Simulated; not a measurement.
{"formula": "ZrPt3Si2", "space_group": "C2/m", "property": "orbital make-up of the electronic states", "method": {"name": "r²SCAN, with Löwdin's projections of the states", "program": "our DFT code", "known_error": "In our tests on 61 crystals, our DFT code and VASP agreed within 0.05 eV on a centre and 1 point on a share nine times in ten, but another choice of orbitals often changes a share by 10 to 60% of itself, and typically moves a centre by 0.1 eV, or by 0.3 for an early metal's d and 0.7 for a metal's p."}, "notes": ["Our DFT code projects the states on free atoms' orbitals, made orthogonal by Löwdin's method, and our own script averages over energy, so counts and shares are approximate.", "A shell's centre is the mean energy of the middle 80% of its filled states, over all its element's atoms, and its marks are the means around their 10% and 90% points. Its count includes its share of the bonds, so a formally empty shell has one too.", "Energies are from the Fermi level, and states are counted down to −12 eV, or −17 for Zr 4d and Si 3p. A shell may have gaps between its marks, so its centre is a mean and needn't be a level. Weight in a distant band can pull a mark far out, and the centre too.", "Densities of states are of both spins, and are converged to about 5%, except beside narrow peaks and in dips. Those at the Fermi level are averaged over about 0.1 eV, so beside a steep edge they take in its tail.", "The rest of the states lies in shells that aren't named, such as most elements' outer s, or in no orbital, as between the atoms. Most metals' empty p shells aren't projected on, so their neighbours' counts and shares take in part of that weight.", "These states are calculated without spin–orbit coupling, which would split Pt 5d."], "structure": {"cell": {"a": 16.09, "b": 3.89, "c": 9.705, "beta": 107.87}, "sites": [["Zr", "2a", 0, 0, 0], ["Zr", "4i", 0.1466, 0, 0.6814], ["Pt", "2d", 0, 0.5, 0.5], ["Pt", "4i", 0.0359, 0, 0.326], ["Pt", "4i", 0.2252, 0, 0.3849], ["Pt", "4i", 0.322, 0, 0.0508], ["Pt", "4i", 0.3861, 0, 0.8159], ["Si", "4i", 0.1987, 0, 0.1305], ["Si", "4i", 0.3626, 0, 0.5527], ["Si", "4i", 0.4592, 0, 0.2165]], "relaxed_in": "r²SCAN", "starting_structure": "a calculated one from the Alexandria database"}, "values": {"filled_shells": {"Zr 4d": {"electrons_per_atom": 3.0, "centre_eV": -2.93, "lower_mark_eV": -7.1, "upper_mark_eV": -0.4}, "Pt 5d": {"electrons_per_atom": 9.0, "centre_eV": -4.54, "lower_mark_eV": -6.9, "upper_mark_eV": -2.2}, "Si 3p": {"electrons_per_atom": 2.9, "centre_eV": -4.9, "lower_mark_eV": -7.9, "upper_mark_eV": -1.1}}, "states_at_the_fermi_level_per_eV_per_atom": 0.27, "mean_states_per_eV_per_atom_in_ranges_from_the_fermi_level": {"−1.5 to 0 eV": 0.39, "−0.3 to 0 eV": 0.41, "0 to 0.3 eV": 0.29, "0 to 1.5 eV": 0.45}, "shares_at_the_fermi_level_percent": {"Pt 5d": 39, "Zr 4d": 33, "Si 3p": 20, "the rest": 8}, "states_at_the_fermi_level_per_eV_per_atom_of_its_element": {"Zr 4d": 0.54, "Pt 5d": 0.21, "Si 3p": 0.16}}, "ground_state": {"method": "r²SCAN", "program": "our DFT code", "energy_above_hull_meV_per_atom": 70, "magnetic_order": "none"}, "notes_on_the_results": {"notes": ["Within 1.5 eV of the Fermi level the density of states, per eV and atom and averaged over about 0.1 eV, is highest (0.70) at +1.45 eV. Within 1.5 eV of the Fermi level it is lowest (0.24) at +0.10 eV."]}, "run_times": {"this_property": ["Our DFT code, r²SCAN single point with density of states (18 atoms, 400 k-points, 2,023-point k-mesh for the density of states): 2.6 min on 16 vCPUs (Intel Xeon)."]}}